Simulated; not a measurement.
{"formula": "GaAl4P5", "space_group": "Imm2", "property": "point defect", "of": {"defect": "interstitial Al"}, "method": {"name": "r²SCAN supercell at one k-point, searched from several starting structures in PBEsol, corrected for its size, and set against HSE06's band edges", "program": "VASP 6.6.1, with our DFT code for the band edges and the permittivity, and pydefect 0.10.1 for the correction", "known_error": "This sort of defect wasn't checked systematically, but donors' levels deeper than 0.1 eV were 0.4 eV from measured ones on average, and anion vacancies' 0.6 eV; formation energies were 0.5 eV off for Schottky and Frenkel pairs, nearly all in halides, and a like calculation of neutral oxygen vacancies was 0.8 eV off."}, "notes": ["The remaining notes are on the crystal's structure and ground state.", "The gap in r²SCAN is typically 20 to 30% too narrow, by our tests."], "caution": "Some of these results are doubtful; see the notes after them.", "values": {"host_band_gap_eV": 2.27, "stable_charges": [3, 1], "further_charges_may_be_stable": true, "transition_levels": [{"charges": "+3/+1", "above_valence_band_eV": 0.85, "below_conduction_band_eV": 1.43}], "formation_energy_with_fermi_level_at_valence_band_top_eV": {"+3": -0.06, "+2": 1.2, "+1": 1.63}, "formation_energy_with_fermi_level_in_mid_gap_eV": 2.77, "growth_for_these_energies": {"favours_the_defect": "most", "chemical_potentials_from_elements_at_0_K_eV": {"Al": -0.44}, "in_equilibrium_with": ["elemental Ga", "solid AlP from the Materials Project"]}, "opposite_growth": {"chemical_potentials_from_elements_at_0_K_eV": {"Al": -1.49}, "in_equilibrium_with": ["elemental P", "solid GaP from the Materials Project"], "adds_to_formation_energy_eV": 1.05}, "capture_of_a_carrier": {"charge_before": 2, "captures": "hole", "zero_phonon_line_eV": 1.26, "relaxation_energy_eV": 0.17, "mean_phonon_energy_meV": 48, "huang_rhys_factor": null, "classical_barrier_to_nonradiative_capture_eV": null, "emission_peak_if_radiative_eV": 1.09, "emission_width_at_300_K_eV": 0.25}}, "structure": {"cell": {"a": 3.873, "b": 19.354, "c": 5.471}, "sites": [["Ga", "2a", 0, 0, 0], ["Al", "4d", 0, 0.1998, 0.0002], ["Al", "4d", 0, 0.4002, 0], ["P", "2b", 0, 0.5, 0.7497], ["P", "4d", 0, 0.0999, 0.7497], ["P", "4d", 0, 0.3, 0.7502]], "relaxed_in": "r²SCAN", "starting_structure": "a guess, made by putting other elements into another crystal's structure, and relaxing or resizing it with learned potentials"}, "ground_state": {"method": "r²SCAN", "program": "our DFT code", "energy_above_hull_meV_per_atom": 2, "magnetic_order": "none"}, "notes_on_the_results": {"notes": ["Charges from +3 to +1 were calculated, in a supercell of 50 atoms whose images lie 9.5 Å apart. There, at one mean-value k-point, away from Γ, VASP relaxed 17 defect structures with PBEsol, and then, with r²SCAN, the best at each charge that the defect held. A relaxation stops, often at its first step in the second functional, once it is predicted to gain under 4 meV more in the first or 8 meV in the second, and that gain is counted. One that runs out of steps may have up to 50 meV left. The size correction (after Kumagai and Oba) uses a static permittivity of 9.9.", "Aligned by the mean electrostatic potential, HSE06's valence-band top lies 0.31 eV below r²SCAN's, and its conduction-band bottom 0.05 eV above r²SCAN's, whose gap is 1.91 eV with the supercell's settings. Unless it is said below, a deep level stays put while those edges move, so its depth changes by that edge's shift.", "The level (+3/+1) takes more than one electron at once (negative U), and there the charge +2 lies 0.41 eV higher.", "At a charge of +3, it has 4 P at 2.34 Å. At a charge of +1, it has 4 P at 2.31 to 2.45 Å and 1 Ga at 2.55 Å, and one Ga atom has moved 2.4 Å away from it.", "These energies put the crystal 2 meV per atom above its competing phases of other formulas, which is within the functional's error, so it is taken as level with them, which narrows the chemical potentials' range or fixes them. From its element at 0 K, whatever else that would form, it costs 0.44 eV less.", "At a charge of +2 the defect can capture a hole from the valence-band top, which frees 1.26 eV. The atoms then move, by 0.8 amu^½ Å in mass-weighted distance, and give 0.17 eV to phonons, so the emission peaks at 1.09 eV. Of that relaxation, 0.08 eV is the correction for the cell's size, mostly for the ions' polarisation beyond it. The motion and its forces are only those within the cell. By the forces that set off that motion, the phonons' mean energy is 48 meV. That makes the band 0.21 eV wide at half its height in the cold, and 0.25 eV at 300 K. The classical barrier to capture and the Huang–Rhys factor are too sensitive to the small forces that were left on the initial structure to be given. Any error in HSE06's gap passes into these energies. This capture is at the level (+3/+2), 1.26 eV above the valence-band top and 1.02 eV below the conduction-band bottom. That isn't among the levels above, since the state at a charge of +2 misses being stable by 0.41 eV where it comes nearest. In that state, with one unpaired electron and 34% of the atoms' spin on one Al, it has 4 P at 2.38 Å and 6 Al at 2.84 to 2.88 Å. Stiff modes rule the phonons' mean energy, so a Huang–Rhys factor made from it would be a lower bound. In our tests in GaN, this method's emission peaks were 0.15 to 0.9 eV too low.", "No run was made at a negative charge, since the search stops where PBEsol shows no level of the defect's own for more electrons, so such a state isn't ruled out. At charges of +3 and +1, six of the structures began with this Al exchanged with a nearby Ga, or sharing its site, or in a further void, between cations. Low-lying results were relaxed at neighbouring charges too. The promising ones were relaxed with r²SCAN too, and were to count only where they lay over 0.05 eV below the best other structure. In VASP's runs with r²SCAN, those led to a lower structure than the rest of the search did, by 0.91 eV at +1. At +1 this Al has taken the place of one Ga, and lies 0.17 Å from that site. So the defect is there really Al on Ga's site, with an interstitial Ga 2.55 Å away. At +1 that Ga has 4 Al at 2.55 Å and 6 P at 2.74 to 2.77 Å. No barrier between the forms was calculated, so a higher one may persist, with other levels. With a shallow or a trapped carrier, the defect keeps the form that it has at the charge which binds that carrier. Not every stable charge has that form, and a level between two forms holds only in equilibrium, since the atoms have to change places. At +3 two structures with this Al as an ordinary interstitial are about equally low, so which of them the defect takes is uncertain. At +2 two structures with this Al as an ordinary interstitial are about equally low, so which of them the defect takes is uncertain. Once this Al has the site of one Ga, and that atom lies about 4.3 Å away or more, the two are taken as separate defects, and aren't counted here. Those may together cost less.", "No charge more negative than +1 was calculated. The defect may rearrange again to take more carriers, so which of those are stable isn't known.", "These numbers aren't settled, and are only for information. With the Fermi level at the valence-band top, the formation energy came out at 3.86 eV at a charge of 0. Counted from the valence-band top, the runs put the level (+1/0) at 2.23 eV.", "With the Fermi level less than 0.02 eV above the valence-band top its energy is below zero, so it would form until it had pushed the Fermi level back.", "The size correction reaches 2.1 eV, so the energy at a charge of +3 is less sure. Each charge's spin was chosen in PBEsol, at a k-point that splits degenerate levels, so a higher one may be the true one. Only its likeliest places were calculated, so a lower one may have been missed. Only the nearest neighbours are listed, so longer bonds may be left out."]}, "run_times": {"this_property": ["Our DFT code, r²SCAN single point (10 atoms, 48 k-points): 7 s on 4 vCPUs (AMD EPYC).", "Our DFT code, HSE06 single point with band energies (10 atoms, 64 k-points, bands at 2 k-points): 63 s on 16 vCPUs (AMD EPYC).", "Our DFT code, r²SCAN single point with band energies (10 atoms, 144 k-points, bands at 4 k-points): 11 s on 4 vCPUs (AMD EPYC).", "Our DFT code, r²SCAN DFPT Γ-point phonons, permittivity and Born charges with their ground state (10 atoms, 80 k-points, further k-points of its own for the field's response): 35 s on 16 vCPUs (AMD EPYC).", "pydefect, finite-size charge corrections, 26 runs: 2 to 6 s each on 4 vCPUs, summing to 77 s.", "Its runs, timed or not, include those on the perfect crystal, and any on an element, but not those behind its hull of competing phases."]}}